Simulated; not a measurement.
{"material": "amorphous Dy₀.₆Si₀.₄O₁.₂₄N₀.₃₁ on GaN", "family": "amorphous insulators on GaN and silicon carbide", "design": {"channel": "GaN", "host": "Dy", "guest": "Si", "share": 0.4, "nitrogen": 0.2}, "what": "one cell of amorphous Dy₀.₆Si₀.₄O₁.₂₄N₀.₃₁", "formula": "Dy25N13O52Si17", "method": "Quenched from the melt with the learned potential PET-MAD, which also gave the vibrations, and relaxed with its cell in r²SCAN (our DFT code). The gap with vibrations is from one snapshot, so its difference from the gap at rest is noisy. A gap is at Γ. It passes over one filled level for every 20 anions, and up to as many empty ones that are spread over fewer than ten atoms. The optical permittivity is from r²SCAN in VASP.", "check_against_measurements": {"summary": "Barriers for holes were compared with 18 photoemission values from three groups, mostly of simple oxides on GaN. A change of insulator within one group's values was 0.63 eV off, against 1.03 eV for predicting no change, but among the metal oxides alone it was hardly better than predicting no change. Barriers for electrons failed the same check (1.6 eV off, no better than no change), and oxynitrides, the interface's own dipole and the other properties are unchecked.", "properties": {"barrier for holes": {"bar": "missed, with an error in a change of 0.63 eV, where 0.5 was allowed and predicting no change gives 1.03", "least_change_taken_as_resolved": "0.65 eV"}}, "failed": {"barrier for electrons": "an error in a change of 1.63 eV, against a bar of 0.50 and 1.60 for predicting no change"}}, "known_limit": "Against 12 measured cases on GaN and SiC, ten of this method's conduction edges were within about 0.8 eV, as often high as low. MgO's was about 3 eV too low, and that of an oxide of Al and Ti 1.5 eV too high. So a change in the barrier for electrons between insulators was no better than predicting none. Where our DFT code holds a lanthanide's 4f shell in the core, it uses pslibrary's PAW files with an added f projector. That projector was set by agreement with VASP, so a repeat in VASP isn't wholly independent.", "caveats": ["The learned potential treated Dy as Y. DFT has Dy with its 4f shell in the core, so the edges leave out any 4f levels.", "By our own rule, a cell is partly crystallised if its cations' strongest Bragg peak is over half a perfect crystal's. Glassy ones have 0.15 to 0.4 of it, and some lie between.", "The hybrid's gaps of these glasses can miss those of real films by about 2 eV either way. Silica's is 9.9 eV against a measured 8.9 (Afanas'ev and Stesmans, 2000), and MgO's barriers on GaN are 2.3 eV for holes and 0.1 for electrons, against a measured 1.2 and 2.8 (Supardan and colleagues, 2019)."], "quench_ps": 14.1, "partly_crystallised": false, "density_g_cm3": 6.529, "optical_permittivity_zz": 3.705, "gap_ev": {"r2scan": 4.205, "hse06": 5.139, "dielectric_dependent_pbe0": 6.055, "dielectric_dependent_pbe0_with_vibrations": 5.859}, "cations": {"Dy": {"anions_around": 6.8, "median_bond_angstrom": 2.337}, "Si": {"anions_around": 4.0, "median_bond_angstrom": 1.666}}, "largest_force_left_ev_angstrom": 0.034, "structure_from_learned_potential": {"lattice_angstrom": [[11.318, 0.0, 0.0], [0.0, 11.318, 0.0], [0.0, 0.0, 11.318]], "sites_fractional": [["Si", 0.4679, 0.8661, 0.1451], ["Dy", 0.1114, 0.8759, 0.6588], ["Si", 0.5221, 0.5869, 0.341], ["O", 0.2695, 0.3594, 0.2066], ["Dy", 0.7375, 0.7467, 0.2445], ["O", 0.2363, 0.2108, 0.8194], ["Dy", 0.2249, 0.6561, 0.2356], ["Si", 0.1902, 0.6102, 0.4991], ["O", 0.8847, 0.6082, 0.2712], ["N", 0.9301, 0.6394, 0.7475], ["O", 0.2921, 0.9228, 0.5771], ["Dy", 0.6184, 0.1317, 0.1408], ["Si", 0.8675, 0.2534, 0.0305], ["O", 0.2714, 0.7087, 0.426], ["O", 0.732, 0.6473, 0.0747], ["O", 0.9182, 0.9607, 0.9206], ["O", 0.9025, 0.145, 0.3674], ["N", 0.638, 0.5012, 0.299], ["Dy", 0.9485, 0.9523, 0.3037], ["Si", 0.0732, 0.5959, 0.7199], ["Dy", 0.9337, 0.0827, 0.5663], ["Dy", 0.9086, 0.4184, 0.8437], ["O", 0.0961, 0.0732, 0.6806], ["O", 0.5633, 0.7246, 0.3382], ["Si", 0.9506, 0.2698, 0.3114], ["N", 0.1332, 0.6818, 0.6143], ["O", 0.2036, 0.1167, 0.0317], ["Dy", 0.1116, 0.3629, 0.5132], ["Dy", 0.2206, 0.9098, 0.3958], ["O", 0.9622, 0.5384, 0.9975], ["O", 0.5124, 0.7526, 0.6861], ["Si", 0.6278, 0.3591, 0.3494], ["N", 0.6785, 0.3049, 0.4889], ["N", 0.1665, 0.695, 0.0484], ["O", 0.4065, 0.5697, 0.2537], ["O", 0.0118, 0.0245, 0.1258], ["Dy", 0.3829, 0.1522, 0.9612], ["O", 0.4874, 0.5741, 0.4816], ["Dy", 0.5857, 0.3662, 0.8682], ["Si", 0.6283, 0.9524, 0.3554], ["O", 0.4222, 0.3162, 0.7292], ["O", 0.5436, 0.5164, 0.728], ["O", 0.1517, 0.864, 0.8604], ["N", 0.9246, 0.3005, 0.167], ["Si", 0.8905, 0.9928, 0.0565], ["Dy", 0.8386, 0.8126, 0.828], ["O", 0.6735, 0.9142, 0.7824], ["O", 0.5813, 0.1686, 0.9388], ["N", 0.7917, 0.4592, 0.676], ["O", 0.53, 0.7594, 0.0576], ["Dy", 0.3165, 0.1237, 0.6583], ["Si", 0.9458, 0.5463, 0.3848], ["O", 0.1077, 0.8328, 0.2609], ["O", 0.4839, 0.3317, 0.366], ["O", 0.6793, 0.2938, 0.2315], ["O", 0.0943, 0.2653, 0.3347], ["O", 0.4132, 0.9513, 0.0386], ["N", 0.1532, 0.6086, 0.8456], ["O", 0.0768, 0.4484, 0.7014], ["Si", 0.8385, 0.5902, 0.6389], ["Dy", 0.484, 0.8612, 0.8637], ["O", 0.6347, 0.6871, 0.8681], ["O", 0.1719, 0.4442, 0.0044], ["Dy", 0.438, 0.7667, 0.5122], ["Dy", 0.2006, 0.9405, 0.1175], ["Dy", 0.7224, 0.8734, 0.5777], ["N", 0.767, 0.8937, 0.3826], ["O", 0.808, 0.1153, 0.0577], ["O", 0.5516, 0.5177, 0.0109], ["O", 0.3493, 0.7389, 0.8799], ["O", 0.2485, 0.0465, 0.2742], ["O", 0.6229, 0.1007, 0.3667], ["Dy", 0.792, 0.4649, 0.1493], ["Si", 0.1011, 0.569, 0.9859], ["Dy", 0.4408, 0.395, 0.559], ["Si", 0.7733, 0.3275, 0.6145], ["O", 0.8797, 0.6053, 0.5013], ["N", 0.7675, 0.3565, 0.9813], ["O", 0.4452, 0.2001, 0.1541], ["O", 0.403, 0.3496, 0.9611], ["N", 0.0957, 0.5498, 0.3968], ["O", 0.0491, 0.9526, 0.4712], ["O", 0.907, 0.2698, 0.5986], ["O", 0.5526, 0.9146, 0.475], ["O", 0.4286, 0.0336, 0.7969], ["Dy", 0.4423, 0.4033, 0.1451], ["Dy", 0.271, 0.3991, 0.8291], ["Dy", 0.0836, 0.0977, 0.8737], ["Si", 0.5959, 0.6452, 0.73], ["N", 0.9842, 0.2499, 0.9364], ["O", 0.51, 0.1492, 0.5771], ["O", 0.9143, 0.3991, 0.383], ["O", 0.3494, 0.8214, 0.2147], ["N", 0.5798, 0.9342, 0.2152], ["O", 0.7007, 0.2636, 0.7245], ["Dy", 0.6123, 0.0978, 0.7587], ["Dy", 0.3176, 0.2175, 0.3198], ["O", 0.7263, 0.0757, 0.5761], ["O", 0.7197, 0.6822, 0.6551], ["Dy", 0.1204, 0.2856, 0.1062], ["Si", 0.6303, 0.1578, 0.5006], ["Si", 0.6074, 0.646, 0.0081], ["Si", 0.2112, 0.7374, 0.9059], ["O", 0.898, 0.8983, 0.6651], ["O", 0.2751, 0.2541, 0.5149], ["O", 0.8314, 0.8894, 0.1344], ["O", 0.2654, 0.493, 0.5449]]}, "structure_after_r2scan": {"lattice_angstrom": [[10.986, 0.264, -0.078], [0.264, 11.483, 0.348], [-0.078, 0.348, 11.215]], "sites_fractional": [["Si", 0.4718, 0.8617, 0.1464], ["Dy", 0.1462, 0.8785, 0.6777], ["Si", 0.5352, 0.57, 0.3259], ["O", 0.2534, 0.3762, 0.1954], ["Dy", 0.7537, 0.7567, 0.219], ["O", 0.2331, 0.2378, 0.8052], ["Dy", 0.2233, 0.6604, 0.2504], ["Si", 0.1888, 0.6108, 0.5243], ["O", 0.8983, 0.6145, 0.2619], ["N", 0.8699, 0.6687, 0.708], ["O", 0.3074, 0.9373, 0.5847], ["Dy", 0.6158, 0.125, 0.1483], ["Si", 0.8699, 0.2539, 0.0398], ["O", 0.2817, 0.697, 0.4461], ["O", 0.7348, 0.6389, 0.0658], ["O", 0.9023, 0.0118, 0.8951], ["O", 0.9154, 0.1479, 0.3745], ["N", 0.6423, 0.4751, 0.2821], ["Dy", 0.9653, 0.9634, 0.3149], ["Si", 0.0253, 0.6356, 0.7175], ["Dy", 0.9528, 0.0842, 0.5743], ["Dy", 0.9012, 0.4212, 0.8466], ["O", 0.1208, 0.0776, 0.6835], ["O", 0.5867, 0.7009, 0.3234], ["Si", 0.9664, 0.2703, 0.3162], ["N", 0.1178, 0.6978, 0.6174], ["O", 0.2029, 0.1392, 0.0324], ["Dy", 0.1119, 0.3649, 0.5394], ["Dy", 0.2419, 0.9052, 0.407], ["O", 0.9743, 0.5147, 0.0171], ["O", 0.4591, 0.7359, 0.694], ["Si", 0.6349, 0.3378, 0.3428], ["N", 0.6841, 0.2857, 0.491], ["N", 0.1716, 0.6843, 0.0546], ["O", 0.4088, 0.5684, 0.2463], ["O", 0.0044, 0.0087, 0.1217], ["Dy", 0.3863, 0.1604, 0.9531], ["O", 0.5, 0.5452, 0.4673], ["Dy", 0.5958, 0.3516, 0.8677], ["Si", 0.6446, 0.9369, 0.3578], ["O", 0.4546, 0.2837, 0.731], ["O", 0.5015, 0.506, 0.7451], ["O", 0.1281, 0.9116, 0.936], ["N", 0.9498, 0.2919, 0.1666], ["Si", 0.8852, 0.0021, 0.0378], ["Dy", 0.858, 0.8283, 0.856], ["O", 0.6784, 0.8932, 0.7745], ["O", 0.59, 0.1589, 0.9433], ["N", 0.765, 0.448, 0.678], ["O", 0.5246, 0.7577, 0.0517], ["Dy", 0.3249, 0.1229, 0.6562], ["Si", 0.943, 0.5439, 0.3849], ["O", 0.1187, 0.8355, 0.2717], ["O", 0.4862, 0.3164, 0.3582], ["O", 0.6954, 0.2672, 0.2373], ["O", 0.1037, 0.2697, 0.3735], ["O", 0.4066, 0.9504, 0.04], ["N", 0.0552, 0.6936, 0.8581], ["O", 0.0491, 0.4915, 0.7213], ["Si", 0.7918, 0.5809, 0.6219], ["Dy", 0.4629, 0.8513, 0.8541], ["O", 0.6128, 0.6754, 0.8608], ["O", 0.184, 0.4782, 0.9406], ["Dy", 0.4749, 0.7328, 0.5002], ["Dy", 0.2062, 0.961, 0.1253], ["Dy", 0.7665, 0.8501, 0.5887], ["N", 0.792, 0.8824, 0.371], ["O", 0.8083, 0.1226, 0.0717], ["O", 0.5397, 0.5189, 0.0136], ["O", 0.2826, 0.7852, 0.8395], ["O", 0.244, 0.054, 0.2873], ["O", 0.6288, 0.0823, 0.3689], ["Dy", 0.8085, 0.4621, 0.1566], ["Si", 0.0925, 0.5864, 0.9769], ["Dy", 0.4564, 0.3708, 0.5523], ["Si", 0.7784, 0.3167, 0.6181], ["O", 0.8462, 0.5867, 0.4867], ["N", 0.7641, 0.3615, 0.9924], ["O", 0.4373, 0.2025, 0.1523], ["O", 0.4076, 0.3504, 0.9538], ["N", 0.0939, 0.5468, 0.4231], ["O", 0.0666, 0.9539, 0.4826], ["O", 0.9249, 0.2799, 0.5993], ["O", 0.5793, 0.8865, 0.4792], ["O", 0.4325, 0.0321, 0.8046], ["Dy", 0.4401, 0.4031, 0.1404], ["Dy", 0.2997, 0.4148, 0.7965], ["Dy", 0.0864, 0.1104, 0.8722], ["Si", 0.5563, 0.6321, 0.7345], ["N", 0.9774, 0.2574, 0.9316], ["O", 0.5217, 0.1296, 0.577], ["O", 0.9114, 0.4033, 0.3634], ["O", 0.3572, 0.8214, 0.2283], ["N", 0.5881, 0.9232, 0.2163], ["O", 0.7278, 0.2385, 0.7321], ["Dy", 0.6243, 0.0837, 0.7647], ["Dy", 0.3023, 0.2268, 0.3185], ["O", 0.7472, 0.0552, 0.5774], ["O", 0.6547, 0.6579, 0.6214], ["Dy", 0.128, 0.3224, 0.06], ["Si", 0.6439, 0.1375, 0.5006], ["Si", 0.6018, 0.6392, 0.0061], ["Si", 0.1684, 0.7743, 0.928], ["O", 0.93, 0.9076, 0.6848], ["O", 0.2915, 0.2691, 0.5182], ["O", 0.8199, 0.8791, 0.0634], ["O", 0.2664, 0.4929, 0.5892]]}, "run_times": ["r²SCAN and HSE06 on the channel's crystal in our DFT code (4 atoms): 11 s on 16 vCPUs (Intel Xeon).", "melt, quench and vibrations of the glass with PET-MAD, 6 runs (107 atoms): 843 to 2,946 s each on 4 vCPUs (AMD EPYC, Intel Xeon).", "r²SCAN relaxation of the glass in our DFT code, 6 runs (107 atoms): 117 to 665 s each on 16 vCPUs (AMD EPYC, Intel Xeon).", "levels of the glass in our DFT code, once with HSE06 and twice with dielectric-dependent PBE0, 6 runs (107 atoms): 347 to 951 s each on 16 vCPUs (Intel Xeon).", "melt and quench of the insulator on the channel with PET-MAD, 10 runs (291 atoms): 682 to 3,640 s each on 16 vCPUs (AMD EPYC, Intel Xeon).", "r²SCAN relaxation of the stack in our DFT code, 10 runs (381 atoms): 353 to 1,238 s each on 16 vCPUs (AMD EPYC, Intel Xeon)."]}